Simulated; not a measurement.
{"formula": "CaIn2O4", "space_group": "Fd-3m", "property": "surface energy and band edges", "of": {"face": "(1 0 0)", "termination": "half a plane of Ca, with 2 O at 1.03 Å beneath it as cut"}, "method": {"name": "r²SCAN on a slab, with HSE06 for the band edges that are marked so", "program": "dft", "known_error": "In our tests on ten faces, ionisation energies were on average 0.4 eV off in HSE06 and 0.8 in r²SCAN, and up to 1.1 and 1.7 too low (MgO), and seven faces' affinities 0.3 and 0.4 eV off on average, and up to 0.9 and 1.2; the surface energy is untested."}, "notes": ["The band edges are the crystal's own, and leave out the face's states in the gap.", "The cut leaves half of one plane on each side, and a face that ends in a whole plane can have very different values.", "The cut breaks 9.3 In–O (2.20 Å) and 4.6 Ca–O (2.23 Å) bonds per nm², for the two new faces together.", "The slab is bare and stoichiometric. A learned potential (PET-OMat) chose its cut and starting positions, from which r²SCAN relaxed it, with its middle held. A reconstruction may have been missed.", "The remaining notes are on the crystal's structure and ground state.", "The gap in r²SCAN is typically 20 to 30% too narrow, by our tests."], "caution": "Some of these results are doubtful; see the notes after them.", "values": {"surface_energy_J_per_m2": 1.11, "ionisation_energy_eV": 5.9, "electron_affinity_eV": 3.26, "ionisation_energy_hse06_eV": 6.53, "electron_affinity_hse06_eV": 2.97, "gap_at_face_eV": 2.3, "filled_surface_states_above_valence_top_eV": 0.35, "tensile_surface_stress_averaged_over_directions_N_per_m": 1.3, "outer_atoms_move_out_from_slab_middle_A": {"Ca": -0.78}}, "structure": {"origin_choice": 2, "cell": {"a": 9.28}, "sites": [["Ca", "8a", 0.125, 0.125, 0.125], ["In", "16d", 0.5, 0.5, 0.5], ["O", "32e", 0.264, 0.264, 0.264]], "relaxed_in": "r²SCAN", "starting_structure": "a calculated one from the Materials Project", "slab": {"atoms": 140, "thickness_A": 23.2, "surface_cell": {"a": 9.28, "b": 9.28, "gamma": 90.0}}}, "ground_state": {"method": "r²SCAN", "program": "dft", "energy_above_hull_meV_per_atom": 16, "magnetic_order": "none"}, "notes_on_the_results": {"notes": ["Relaxing moves Ca atoms by up to 1.4 Å, so the values are of a face that has rearranged, and may no longer end as it was cut.", "Another cut of this face gives 1.05 J/m², as the mean of its two sides.", "The remaining notes are on the crystal's structure and ground state.", "The crystal lies 16 meV per atom above another structure of this formula, one built by analogy with a form of SrIn₂O₄, in space group Pnma."]}, "run_times": {"this_property": ["The learned potential PET-OMat, first guess at the structure, which DFT may not use (14 atoms): 10 s on 4 vCPUs (Intel Xeon).", "The learned potential PET-OMat, screening and relaxations of candidate slabs, 4 runs (at most 128 atoms): from 76 s (1 face) to 11 min (7 faces) on 16 vCPUs (AMD EPYC), summing to 22 min.", "r²SCAN single point, 18 runs: from 16 s (84 atoms, 2 k-points, cell with vacuum) to 6.4 min (112 atoms, 30 k-points, cell with vacuum) on 16 vCPUs (AMD EPYC), summing to 37 min.", "r²SCAN single point, 5 runs (14 atoms): from 10 s (72 k-points) to 2.5 min (1,080 k-points) on 4 vCPUs (AMD EPYC), summing to 5.5 min.", "r²SCAN single point, 2 runs (28 atoms): 12 s (54 k-points) and 13 s (48 k-points) on 4 vCPUs.", "r²SCAN single point (84 atoms, 8 k-points, cell with vacuum): 4 s on one H100 GPU.", "r²SCAN single point, 3 runs: from 55 s (112 atoms, 9 k-points, cell with vacuum) to 59 s (28 atoms, 117 k-points) on 16 vCPUs, summing to 2.8 min.", "r²SCAN relaxation in a fixed cell, 2 runs (cell with vacuum): 61 s (84 atoms, 6 k-points, 4 steps) and 2.1 min (112 atoms, 4 k-points, 6 steps) on 16 vCPUs.", "r²SCAN relaxation in a fixed cell (84 atoms, 4 k-points, cell with vacuum, 5 steps): 98 s on 4 vCPUs (AMD EPYC 9R45).", "r²SCAN relaxation in a fixed cell, 3 runs (cell with vacuum): from 84 s (140 atoms, 4 k-points, 5 steps) to 2.7 min (168 atoms, 4 k-points, 6 steps) on 16 vCPUs (AMD EPYC), summing to 6.1 min.", "r²SCAN single point with band energies, 3 runs (cell with vacuum): from 3.9 min (140 atoms, 9 k-points, bands at 12 k-points) to 5.9 min (168 atoms, 9 k-points, bands at 14 k-points) on 16 vCPUs (AMD EPYC), summing to 15 min.", "r²SCAN single point with band energies (14 atoms, 4×4×4 k-mesh, bands at 1 k-point): 8 s on 4 vCPUs (AMD EPYC).", "HSE06 single point with band energies (14 atoms, 4×4×4 k-mesh, bands at 1 k-point): 23 s on 16 vCPUs (Intel Xeon).", "HSE06 single point, 3 runs (cell with vacuum): from 82 s (84 atoms, 2 k-points) to 6.6 min (112 atoms, 4 k-points) on 16 vCPUs (AMD EPYC), summing to 10 min.", "Together these used 26 vCPU-hours and 4 s of an H100.", "These runs were for 8 cuts of its faces together."]}}